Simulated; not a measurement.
{"formula": "CaCoTeO5", "space_group": "C2/c", "property": "orbital make-up of the electronic states", "method": {"name": "r²SCAN+U (U = 2.3 eV on Co), with Löwdin's projections of the states", "program": "our DFT code", "known_error": "In our tests on eleven compounds of Cr to Ni, VASP's U, which acts on other orbitals than our DFT code's, gave the d states 1 to 9 points more of the valence edge, in one made the lowest empty state another band's, and moved the d states' centre up by up to 0.4 eV and the anion's p down by up to 0.6 in the five where those were compared, while another choice of orbitals often changes a share by 10 to 60% of itself."}, "notes": ["Our DFT code projects the states on free atoms' orbitals, made orthogonal by Löwdin's method, and our own script averages over energy, so counts and shares are approximate.", "A shell's centre is the mean energy of the middle 80% of its filled states, over all its element's atoms, and its marks are the means around their 10% and 90% points. Its count includes its share of the bonds, so a formally empty shell has one too.", "What a shell has below the lowest energy that is counted, as in the 2s bands of N, O and F, is left out, so its count can be short.", "Energies are from the valence-band top, and states are counted down to −12 eV, or −17 for Te 5s. A shell may have gaps between its marks, so its centre is a mean and needn't be a level. Weight in a distant band can pull a mark far out, and the centre too.", "The U lowers the filled states of the shell that it acts on and raises the empty ones, so these figures depend on its size.", "The shares of the highest filled and the lowest empty state are means over any states that are degenerate with them. Those within 0.3 eV can differ, since a flatter band nearby can outweigh that state.", "The rest of the states lies in shells that aren't named, such as most elements' outer s, or in no orbital, as between the atoms. At the lowest empty state it is so large that the named shells are a poor description. Most metals' empty p shells aren't projected on, so their neighbours' counts and shares take in part of that weight.", "The empty d shell of Ca is projected on for the shares, and not for the counts.", "The d shell of Ca is wide enough to take in part of the neighbours' states, so its weight in the filled states can be too high.", "These states are calculated without spin–orbit coupling, which would split Te 5p.", "The remaining notes are on the crystal's structure and ground state.", "In our tests on oxides, the gap in r²SCAN with a U missed measured ones by 0.5 eV on average, and was about as often too wide as too narrow.", "r²SCAN+U can choose the wrong magnetic order, or give one to a crystal that really has none."], "caution": "The crystal's structure or ground state is in some doubt; see the notes after the results.", "values": {"filled_shells": {"Co 3d": {"electrons_per_atom": 7.2, "centre_eV": -2.55, "lower_mark_eV": -5.3, "upper_mark_eV": -0.3}, "Te 5s": {"electrons_per_atom": 0.7, "centre_eV": -10.45, "lower_mark_eV": -11.3, "upper_mark_eV": -6.7}, "Te 5p": {"electrons_per_atom": 1.2, "centre_eV": -6.39, "lower_mark_eV": -8.4, "upper_mark_eV": -3.9}, "O 2p": {"electrons_per_atom": 5.2, "centre_eV": -3.36, "lower_mark_eV": -6.7, "upper_mark_eV": -1.3}}, "shares_within_0.3_eV_of_the_valence_band_top_percent": {"Co 3d": 67, "O 2p": 30, "Ca 3d": 1, "the rest": 1}, "shares_within_0.3_eV_of_the_conduction_band_bottom_percent": {"O 2p": 32, "Te 5s": 24, "Co 3d": 5, "Ca 3d": 1, "the rest": 39}, "shares_of_the_highest_filled_state_percent": {"Co 3d": 64, "O 2p": 34, "the rest": 2}, "shares_of_the_lowest_empty_state_percent": {"O 2p": 29, "Te 5s": 23, "Co 3d": 3, "Ca 3d": 1, "the rest": 45}}, "structure": {"cell": {"a": 6.667, "b": 9.292, "c": 7.41, "beta": 114.43}, "sites": [["Ca", "4e", 0, 0.33, 0.25], ["Co", "4e", 0, 0.6884, 0.25], ["Te", "4a", 0, 0, 0], ["O", "4e", 0, 0.0708, 0.25], ["O", "8f", 0.097, 0.193, 0.5868], ["O", "8f", 0.198, 0.4559, 0.9195]], "relaxed_in": "r²SCAN+U (U = 2.3 eV on Co)", "starting_structure": "a calculated one from the Alexandria database"}, "ground_state": {"method": "r²SCAN+U", "program": "our DFT code", "energy_above_hull_meV_per_atom": 16, "magnetic_order": "antiferromagnetic"}, "notes_on_the_results": {"notes": ["The remaining notes are on the crystal's structure and ground state.", "The electrons with a U may settle in several states, and this is the lowest that a search found in this cell."]}, "run_times": {"this_property": ["Our DFT code, r²SCAN+U single point with density of states, 2 runs (32 atoms, 48 k-points, 486-point k-mesh for the density of states, spin-polarised): 5.0 to 6.0 min each on 16 vCPUs (AMD EPYC).", "Of these, the runs added for the analysis of the shells (methods run: r²SCAN+U) used 80 vCPU-minutes.", "Of these, the runs added for the analysis of the band edges (methods run: r²SCAN+U) used 96 vCPU-minutes.", "A calculation may also rest on runs that weren't added for it."]}}